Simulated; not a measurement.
{"title": "A matched pair for the selective deposition of Ru: Ru(EtCp)₂, with EtOH as the inhibitor, on Ru(0001) and on AlN", "precursor": "Ru(EtCp)₂ [bis(ethylcyclopentadienyl)ruthenium]", "inhibitor": "EtOH [ethanol]", "co-reactant": "H₂ [hydrogen]", "series": ["Selective deposition: Ru(EtCp)₂ [bis(ethylcyclopentadienyl)ruthenium], after each inhibitor, on two surfaces. The first is bare Ru(0001), and the second is AlN(0001), with NH₂ on three in four of the top Al atoms and NH₃ on the rest", "Selective deposition: Ru(EtCp)₂ [bis(ethylcyclopentadienyl)ruthenium], after EtOH [ethanol], on two surfaces. The first is bare Ru(0001), and the second is each member in turn"], "method": "Plane-wave PAW DFT, on periodic slabs. Learned potentials quenched any glass and proposed the poses and paths, and r²SCAN+rVV10 refined the lowest, so it gives the structures, bond lengths and charges. The other functionals' energies are single points on those structures, with hybrids only where the slab has a gap. A lower pose or path may exist, and only a few sorts of first reaction were searched. On a layer those were up to three sorts at what is left of the surface, and one attack on the inhibitor.", "known_errors": "Such calculations failed our test of whether they predict a measured selectivity. A kinetic rule, which we fixed beforehand, turned their energies into a call of growth on one surface, on the other, or with no selectivity. It was right for 22 of 50 published cases (44%), where always saying “no selectivity” is right for 25. Of the 25 selective cases it got 6 and had 3 backwards, and it called 9 of the other 25 selective. Where all the functionals agreed it was right for 19 of 38. On 24 further cases it got 11, as does that same guess. This tests the slabs, the energies and that rule together, and says nothing of any one energy's accuracy. The simpler comparisons of rates that are given here weren't tested themselves, and neither they nor the methods' agreement should be read as a forecast of whether or where a film grows. Each surface is one small, ideal patch, which is taken to stay as it is. A rate is that of the most reactive site that was found, however scarce, so a face with few such sites can seem as reactive as one with many. Steps, grain boundaries, dirt, later reactions, the precursor's decomposition in the gas and the growth of nuclei are left out, so a ratio of first steps' rates isn't a film's selectivity. This method's transition states missed our check against measurements: r²SCAN+rVV10 put 18 of 19, mostly of small molecules on silicon and metals, lower against the gas than experiments do, and was off by 0.38 eV on average (76% of their mean size, or 3.7 decades in a rate at 250 °C), and rev-vdW-DF2 by 0.30 eV (59%). A second check judged r²SCAN+rVV10's mean errors by pass marks that we fixed beforehand. Its measurements are mostly of small molecules, and its desorptions mostly of weakly bound ones, near 200 K. The 55 free-energy barriers to desorption from metals were 22% off, mostly too high, which passes, but is no better than guessing one value for all (rev-vdW-DF2 was 30% off, mostly too low, and misses). Without Au and Ag r²SCAN+rVV10's error is 32%, which would miss. The 31 on bare oxides and graphite were 18% off, which passes (rev-vdW-DF2 was 29% off, and misses). The 20 prefactors of desorption were 1.5 decades off, mostly too high, which only just passes, but is no better than guessing one value for all. The 16 free-energy barriers to a first reaction on metals were 26% off, mostly too low, which misses (rev-vdW-DF2 was 26% off, mostly too low, and misses). The 14 free-energy barriers to a layer's decomposition on metals were 51% off, mostly too high, which misses, and is no better than guessing one value for all (rev-vdW-DF2 was 50% off, and misses). The worst was four times too high, in a perfect layer that left its fragments no free site, and 3 more layers gave no value. The 10 chances that a precursor reacts at a collision were 4.2 decades off, too high in 8, which misses, and is no better than guessing one value for all (rev-vdW-DF2 was 4.0 decades off, too high in 8, and misses). About half of those references are our estimates from the dose that saturates a face, whereas the calculation is for its best site. The 12 chances that H₂ or CH₄ reacts at a collision with a metal were 1.6 decades off, too high in 12, which passes (rev-vdW-DF2 was 1.0 decades off, too high in 10, and passes). The 43 full layers' densities were 27% off, which misses. On metals the outcome was right for 42 of 43 molecules that react on heating, and 18 of 27 that leave whole, which misses. Another 5 of its slowest cases hadn't ended. No rate was checked for a precursor of Mo, Ru or Hf, on a native oxide, or for any precursor on a layer.", "definitions": "Energies are electronic ones, in eV, with no zero-point term. A binding energy, a top and a reaction energy count from the surface and the molecule apart, and are negative where they lie lower. A reaction's top is its highest saddle, or what stands in for one, and its products may lie higher still. Its barrier is that top above the whole molecule's bound state, as it's given. No barrier was searched between that state and the gas or a path's start, so the desorption barrier is taken as the binding's size. A reaction's values are those of the site where its path was followed, and its product may lie lower at another. A table of the fastest reaction's rates takes each method's own fastest at each temperature. But on a layer each reaction's way in from the gas was followed too, and gives the top where it's the harder step. A layer's loss counts from the intact layer, with any co-reactant apart. It's that of one of the better-held molecules, so a weaker one may go sooner, and the last ones later. A method that has no value for it is given r²SCAN+rVV10's in the fates. Those and the uptakes are a freshly dosed layer's, before any co-reactant. A star marks what is bound to the surface, and ·H a molecule or ligand that has taken up a hydrogen.", "rates": {"about": "Rates are by transition-state theory, from each named method's energies on r²SCAN+rVV10's structures, with a value for each temperature. The spread is the range of the methods' logarithms. rev-vdW-DF2 and optB88-vdW are close kin, so their agreement shows little. Gases are ideal, with their translation, rigid rotation, symmetry number and spin. Calculated vibrations are r²SCAN+rVV10's harmonic ones, of the whole molecule and of the surface's light atoms that it engages. A small imaginary one counts as real, and any under 50 cm⁻¹ is raised to that. Estimated vibrations come from a rule of ours, which turns a gas's rigid motions into soft vibrations and is fitted to calculated ones, so their prefactors are only typical ones. On 919 calculated states, most of them outside that fit, it misses the free energy's thermal part by 12% on average (about 13-fold in a rate at 280 °C), and by far more with bulky ligands, so it's shifted to match a like calculated state where there is one. For a bulky precursor that is bonded or reacting on an insulator's layer, that shift instead comes from fits of ours to how tightly its structure is held, made on about 4,000 calculated states. With each face left out in turn, they miss those states' thermal part by 5% on average (about threefold in a rate at 250 °C). They're less sure in the most crowded states, and at a top that is no saddle. On a conductor's layer the same fits are used, and are less sure, since they were made on insulators. They're corrected there by half of their mean miss on the clean face, for that precursor or else for others. Every site is taken to cover 0.2 nm², to match the calculated one, to ignore its neighbours and to trap each molecule that strikes it while it's empty. Desorption follows from that by detailed balance. “At once” marks a constant over kT/h, about 10¹³ s⁻¹, where this theory fails and no spread is given. A reaction's rate is how fast an unreacted site is converted for good, if that were its only reaction. A product can fall back until its by-product leaves, or until a further step uses it up, which is assumed to take a second. Only the time that a site spends unreacted is counted, so a rate can exceed that step's. A layer's group that leaves as a molecule counts as lost only once it's in the gas. An H atom that splits off an arriving molecule on a metal is assumed not to return. The rate includes the wait for a molecule, so it can't exceed the collisions, and methods that all reach that limit may still differ on the barrier. Tunnelling, other conformers and a weakly bound molecule's free gliding are left out, so the spread isn't the whole error. These are single steps on an ideal face, and not rates of growth.", "celsius": [150, 250, 350], "pressures_Pa": {"precursor": 10, "inhibitor": 100, "co-reactant": 100}}, "surfaces": {"Ru(0001)": {"is": "bare Ru(0001)", "work_function_eV": {"r²SCAN+rVV10": 5.15}}, "AlN": {"is": "AlN(0001), with NH₂ on three in four of the top Al atoms and NH₃ on the rest", "note": "The slab is undoped, so the field of the crystal's spontaneous polarisation isn't screened by carriers. Its lowest empty level lies at its back, which narrows its gap and can take an adsorbate's electron.", "slab's_band_edges_from_the_vacuum_eV": {"r²SCAN+rVV10": {"highest_filled": -5.23, "lowest_empty": -2.35}, "HSE06-D3(BJ)": {"highest_filled": -5.87, "lowest_empty": -2.41}}}}, "precursor_on_the_clean_surfaces": {"Ru(0001)": {"cell": "1.01 nm², 64 atoms before the gas, 3×3 k-points and 510 eV", "doubts": ["Some of these results are doubtful; see the notes after them."], "whole_molecule": {"held_by": "3 bonds between its Ru and the face's Ru and 5 bonds between its C and the face's Ru", "shortest_distances_Å": {"its Ru to the face's Ru": 2.56, "its C to the face's Ru": 2.14}, "its_most_stretched_bond": "Ru–C, by 114%", "bader_charge_of_the_bound_molecule_e": -0.38, "binding_energy_eV": {"r²SCAN+rVV10": -3.15, "rev-vdW-DF2": -2.7, "optB88-vdW": -2.62, "spread": "0.53 eV (17%)"}, "vibrations": "calculated", "desorption": {"log10_prefactor_per_second_at_250_C": 18.1, "log10_rate_constant_per_second": {"r²SCAN+rVV10": [-20.3, -13.0, -8.0], "rev-vdW-DF2": [-15.0, -8.6, -4.3], "optB88-vdW": [-14.0, -7.9, -3.7], "spread": [6.3, 5.1, 4.3]}}}, "fastest_reaction_by_r²SCAN+rVV10_at_250_C": {"equation": "Ru(EtCp)₂ → C₁₄H₁₇Ru* + H*, by C–H scission", "doubts": ["Its top is the highest structure on the lowest way through all that DFT's search calculated, and may be no true saddle.", "Some of these results are doubtful; see the notes after them."], "sort": "scission of one of its C–H bonds", "lengths_at_its_top_Å": {"C–H, parting": 1.44}, "bader_charge_of_the_gas's_atoms_at_its_end_e": -0.59, "barrier_eV": {"r²SCAN+rVV10": 0.21, "rev-vdW-DF2": 0.18, "optB88-vdW": 0.22, "spread": "0.04 eV (19%)"}, "reaction_energy_eV": {"r²SCAN+rVV10": -3.94, "rev-vdW-DF2": -3.44, "optB88-vdW": -3.31, "spread": "0.63 eV (16%)"}, "vibrations": "calculated", "log10_prefactor_per_second_at_250_C": 13.0, "notes_on_the_results": {"doubts": ["An approximate top stands in for its transition state, so its rate is rough.", "On its path the molecule comes near its periodic image, so the values include that contact."]}}, "log10_rate_of_the_fastest_reaction_per_site_per_second": {"r²SCAN+rVV10": [4.2, 4.1, 4.1], "rev-vdW-DF2": [4.2, 4.1, 4.1], "optB88-vdW": [4.2, 4.1, 4.1], "spread": [0.0, 0.0, 0.0]}, "other_reactions": [{"equation": "Ru(EtCp)₂ → Ru(EtCp)* + EtCp*", "no_result": "DFT followed it, but its top, its product or its rate was unsound, so its values are left out. As calculated it wasn't clearly faster than those that are given, though it might be."}], "notes_on_the_results": {"doubts": ["The bound molecule comes within 2.3 Å of its periodic image, so its energy includes that contact.", "The bound molecule has a bond far longer than in the gas (Ru–C, by 114%), so it's only loosely called whole. Its binding, and the barriers that count from it, are those of a molecule that has already opened or partly come apart."]}}, "AlN": {"cell": "1.00 nm², 144 atoms before the gas, 1×1 k-points and 510 eV", "doubts": ["Some of these results are doubtful; see the notes after them."], "whole_molecule": {"held_by": "no bond or hydrogen bond, going by distances", "shortest_distances_Å": {"its H to the face's N": 2.46}, "bader_charge_of_the_bound_molecule_e": -0.03, "binding_energy_eV": {"r²SCAN+rVV10": -0.82, "rev-vdW-DF2": -0.71, "optB88-vdW": -1.01, "HSE06-D3(BJ)": -0.85, "ωB97M-V": -0.94, "spread": "0.30 eV (37%)"}, "vibrations": "calculated", "desorption": {"log10_prefactor_per_second_at_250_C": 17.3, "log10_rate_constant_per_second": {"r²SCAN+rVV10": [8.9, 10.5, 11.6], "rev-vdW-DF2": [10.1, 11.5, 12.5], "optB88-vdW": [6.6, 8.7, 10.0], "HSE06-D3(BJ)": [8.4, 10.1, 11.3], "ωB97M-V": [7.4, 9.3, 10.6], "spread": [3.5, 2.8, 2.5]}}}, "fastest_reaction_by_r²SCAN+rVV10_at_250_C": {"equation": "N–H* + Ru(EtCp)₂ → N–Ru(EtCp)* + EtCpH", "doubts": ["Some of these results are doubtful; see the notes after them."], "sort": "exchange of its EtCp with the face's N–H", "lengths_at_its_top_Å": {"N–H, parting": 1.48, "H–C, forming": 1.27, "Ru–N, forming": 2.37}, "barrier_eV": {"r²SCAN+rVV10": 3.57, "rev-vdW-DF2": 3.5, "optB88-vdW": 3.41, "HSE06-D3(BJ)": 3.73, "spread": "0.32 eV (9%)"}, "reaction_energy_with_the_by_product_in_the_gas_eV": {"r²SCAN+rVV10": 1.0, "rev-vdW-DF2": 1.05, "optB88-vdW": 0.81, "HSE06-D3(BJ)": 0.92, "spread": "0.24 eV (24%)"}, "desorption_barrier_of_the_by_product_eV": "The products lie under 0.1 eV higher apart than where the path ended, which may be a strained state.", "vibrations": "calculated", "log10_prefactor_per_second_at_250_C": 12.9, "notes_on_the_results": {"doubts": ["Another proposed path, which might be lower, came to nothing in DFT."]}}, "log10_rate_of_the_fastest_reaction_per_site_per_second": {"r²SCAN+rVV10": [-32.4, -26.3, -22.2], "rev-vdW-DF2": [-32.8, -26.7, -22.4], "optB88-vdW": [-28.2, -23.0, -19.3], "HSE06-D3(BJ)": [-33.9, -27.6, -23.2], "spread": [5.7, 4.6, 3.9]}, "notes_on_the_results": {"doubts": ["The bound molecule comes within 2.6 Å of its periodic image, so its energy includes that contact."]}}}, "inhibitor_on_the_clean_surfaces": {"Ru(0001)": {"cell": "1.01 nm², 64 atoms before the gas, 3×3 k-points and 540 eV", "whole_molecule": {"held_by": "1 bond between its O and the face's Ru", "shortest_distances_Å": {"its O to the face's Ru": 2.25}, "bader_charge_of_the_bound_molecule_e": 0.02, "binding_energy_eV": {"r²SCAN+rVV10": -1.01, "rev-vdW-DF2": -0.82, "optB88-vdW": -0.85, "spread": "0.19 eV (19%)"}, "vibrations": "calculated", "desorption": {"log10_prefactor_per_second_at_250_C": 16.4, "log10_rate_constant_per_second": {"r²SCAN+rVV10": [5.4, 7.5, 8.9], "rev-vdW-DF2": [7.6, 9.3, 10.5], "optB88-vdW": [7.2, 9.0, 10.2], "spread": [2.2, 1.8, 1.6]}}}, "fastest_reaction_by_r²SCAN+rVV10_at_250_C": {"equation": "EtOH → C₂H₅O* + H*, by C–H scission", "doubts": ["Some of these results are doubtful; see the notes after them."], "sort": "scission of one of its C–H bonds", "lengths_at_its_top_Å": {"C–H, parting": 1.52}, "bader_charge_of_the_gas's_atoms_at_its_end_e": -0.55, "reaction_energy_eV": {"r²SCAN+rVV10": -1.32, "rev-vdW-DF2": -1.01, "optB88-vdW": -0.89, "spread": "0.43 eV (33%)"}, "vibrations": "calculated", "log10_prefactor_per_second_at_250_C": 12.0, "notes_on_the_results": {"doubts": ["By r²SCAN+rVV10 at 250 °C its H could return within a second, so its rate holds only if that H is carried off."]}}, "other_reactions": [{"equation": "EtOH → OEt* + H*, by O–H scission", "r²SCAN+rVV10": {"reaction_energy_eV": -1.74}}]}, "AlN": {"cell": "1.00 nm², 144 atoms before the gas, 1×1 k-points and 540 eV", "whole_molecule": {"held_by": "1 hydrogen bond between its H and the face's N", "shortest_distances_Å": {"its H to the face's N": 1.91}, "bader_charge_of_the_bound_molecule_e": -0.05, "binding_energy_eV": {"r²SCAN+rVV10": -0.48, "rev-vdW-DF2": -0.42, "optB88-vdW": -0.51, "HSE06-D3(BJ)": -0.45, "ωB97M-V": -0.46, "spread": "0.09 eV (19%)"}, "vibrations": "calculated", "desorption": {"log10_prefactor_per_second_at_250_C": 16.2, "log10_rate_constant_per_second": {"r²SCAN+rVV10": [11.7, 12.6, "at once"], "rev-vdW-DF2": [12.5, "at once", "at once"], "optB88-vdW": [11.4, 12.3, 12.9], "HSE06-D3(BJ)": [12.0, 12.8, "at once"], "ωB97M-V": [12.0, 12.8, "at once"], "spread": [1.1, null, null]}}}, "fastest_reaction_by_r²SCAN+rVV10_at_250_C": {"equation": "NH₂* + EtOH → OEt* + NH₃", "doubts": ["Some of these results are doubtful; see the notes after them."], "sort": "condensation of its O–H with the face's N–H group", "lengths_at_its_top_Å": {"O–H, parting": 2.09, "H–N, forming": 1.01, "Al–O, forming": 2.1}, "reaction_energy_with_the_by_product_in_the_gas_eV": {"r²SCAN+rVV10": -0.62, "rev-vdW-DF2": -0.56, "optB88-vdW": -0.64, "HSE06-D3(BJ)": -0.53, "ωB97M-V": -0.64, "spread": "0.11 eV (18%)"}, "vibrations": "calculated and estimated", "log10_prefactor_per_second_at_250_C": 12.9, "notes_on_the_results": {"doubts": ["Its top has no imaginary vibration among the atoms that were moved, so it's very flat, or needs more of the face to move."]}}}}, "inhibitor_layers": {"Ru(0001)": {"form": "a layer of C₂H₅O from EtOH, held by O–Ru bonds (EtOH → C₂H₅O* + ½ H₂)", "molecules_in_the_cell": 9, "molecules_per_nm2": 5.7, "height_Å": 4.6, "bonds_to_the_face": {"O–Ru": {"for_each_molecule": 2.6, "mean_Å": 2.17}}, "share_of_the_face_hidden_from_above": 0.93, "widest_opening_from_above_Å": 1.1, "widest_opening_with_one_missing_Å": 1.6, "energy_of_adding_the_first_eV": {"r²SCAN+rVV10": -1.15, "rev-vdW-DF2": -1.01, "optB88-vdW": -1.08, "spread": "0.14 eV (12%)"}, "loss_by_heat": {"equation": "C₂H₅O* → C₂H₄O + H*", "doubts": ["Some of these results are doubtful; see the notes after them."], "top_eV": {"r²SCAN+rVV10": 0.62, "rev-vdW-DF2": 0.59, "optB88-vdW": 0.67, "spread": "0.08 eV (13%)"}, "note": "In r²SCAN+rVV10 its top is crossed far faster than this, and the rate is set by the escape of what leaves.", "reaction_energy_with_the_by_product_adsorbed_eV": {"r²SCAN+rVV10": -0.02, "rev-vdW-DF2": -0.02, "optB88-vdW": 0.07, "spread": "0.09 eV"}, "reaction_energy_with_the_by_product_in_the_gas_eV": {"r²SCAN+rVV10": 1.34, "rev-vdW-DF2": 1.13, "optB88-vdW": 1.29, "spread": "0.21 eV (16%)"}, "vibrations": "calculated", "log10_rate_per_molecule_per_second": {"r²SCAN+rVV10": [3.2, 6.1, 8.0], "rev-vdW-DF2": [5.7, 8.0, 9.2], "optB88-vdW": [4.8, 7.2, 8.6], "spread": [2.5, 1.9, 1.2]}, "notes_on_the_results": {"doubts": ["The layer is crowded, in that its weakest molecule gains 0.6 eV less than a lone one in r²SCAN+rVV10. Any one molecule's loss can relieve that, so a fast loss may only thin the layer."]}}}, "AlN": {"no_layer": "No layer was built, since by r²SCAN+rVV10 the whole molecule leaves within a second even at 100 °C, and no reaction that was found would leave a lasting product within an hour at 1 kPa and up to 400 °C."}}, "precursor_on_a_full_layer": {"Ru(0001)": {"note": "These take the layer as given, though r²SCAN+rVV10 doesn't show it to stay at 150 or 250 or 350 °C.", "cell": "1.57 nm², with 172 atoms in the slab and its layer, 2×2 k-points and a cutoff of 540 eV", "not_searched": ["The clean face's reaction Ru(EtCp)₂ → Ru(EtCp)* + EtCp* wasn't searched here."], "whole_molecule": {"held_by": "no bond or hydrogen bond, going by distances", "shortest_distances_Å": {"its Ru to an inhibitor's H": 2.95}, "height_of_its_Ru_above_the_undisturbed_layer's_highest_heavy_atom_Å": 3.2, "bader_charge_of_the_bound_molecule_e": 0.02, "binding_energy_eV": {"r²SCAN+rVV10": -0.65, "rev-vdW-DF2": -0.55, "optB88-vdW": -0.86, "spread": "0.31 eV (48%)"}, "vibrations": "estimated", "desorption": {"log10_prefactor_per_second_at_250_C": 18.2, "log10_rate_constant_per_second": {"r²SCAN+rVV10": [11.8, 13.0, "at once"], "rev-vdW-DF2": ["at once", "at once", "at once"], "optB88-vdW": [9.3, 11.0, 12.2]}}}, "fastest_reaction_by_r²SCAN+rVV10_at_250_C": {"equation": "Ru(EtCp)₂ → C₁₄H₁₇Ru* + H*, by C–H scission", "doubts": ["Some of these results are doubtful; see the notes after them."], "sort": "scission of one of its C–H bonds", "lengths_at_its_top_Å": {"C–H, parting": 1.53}, "barrier_eV": {"r²SCAN+rVV10": 1.59, "rev-vdW-DF2": 1.65, "optB88-vdW": 1.74, "spread": "0.15 eV (9%)"}, "top_eV": {"r²SCAN+rVV10": 0.94, "rev-vdW-DF2": 1.09, "optB88-vdW": 0.88, "spread": "0.21 eV (22%)"}, "reaction_energy_eV": {"r²SCAN+rVV10": -0.08, "rev-vdW-DF2": 0.24, "optB88-vdW": 0.04, "spread": "0.32 eV"}, "vibrations": "estimated", "log10_prefactor_per_second_at_250_C": 12.7, "notes_on_the_results": {"doubts": ["By r²SCAN+rVV10 at 250 °C its H could return within a second, so its rate holds only if that H is carried off.", "The search moved inhibitors by up to 2.7 Å across the face, and the energies include that. No barrier to those moves was calculated, so the layer may block more than this shows."]}}, "log10_rate_of_the_fastest_reaction_per_site_per_second": {"r²SCAN+rVV10": [-11.4, -9.6, -8.3], "rev-vdW-DF2": [-13.3, -11.1, -9.6], "optB88-vdW": [-10.8, -9.1, -7.8], "spread": [2.5, 2.0, 1.8]}}}, "precursor_on_a_layer_with_one_molecule_missing": {"Ru(0001)": {"note": "These take the layer as given, though r²SCAN+rVV10 doesn't show it to stay at 150 or 250 or 350 °C.", "cell": "1.57 nm², with 164 atoms in the slab and its layer, 2×2 k-points and a cutoff of 540 eV", "not_searched": ["The clean face's reaction Ru(EtCp)₂ → Ru(EtCp)* + EtCp* wasn't searched here."], "whole_molecule": {"held_by": "no bond or hydrogen bond, going by distances", "shortest_distances_Å": {"its H to an inhibitor's H": 2.19}, "height_of_its_Ru_above_the_undisturbed_layer's_highest_heavy_atom_Å": 3.4, "bader_charge_of_the_bound_molecule_e": 0.01, "binding_energy_eV": {"r²SCAN+rVV10": -0.71, "rev-vdW-DF2": -0.61, "optB88-vdW": -0.88, "spread": "0.27 eV (38%)"}, "vibrations": "estimated", "desorption": {"log10_prefactor_per_second_at_250_C": 18.2, "log10_rate_constant_per_second": {"r²SCAN+rVV10": [11.1, 12.5, "at once"], "rev-vdW-DF2": [12.4, "at once", "at once"], "optB88-vdW": [9.1, 10.9, 12.1], "spread": [3.3, null, null]}}}, "fastest_reaction_by_r²SCAN+rVV10_at_250_C": {"equation": "Ru(EtCp)₂ → C₁₄H₁₇Ru* + H*, by C–H scission", "doubts": ["Some of these results are doubtful; see the notes after them."], "sort": "scission of one of its C–H bonds", "lengths_at_its_top_Å": {"C–H, parting": 1.52}, "barrier_eV": {"r²SCAN+rVV10": 0.86, "rev-vdW-DF2": 1.2, "optB88-vdW": 1.22, "spread": "0.36 eV (42%)"}, "top_eV": {"r²SCAN+rVV10": 0.15, "rev-vdW-DF2": 0.6, "optB88-vdW": 0.35, "spread": "0.45 eV (300%)"}, "reaction_energy_eV": {"r²SCAN+rVV10": -0.28, "rev-vdW-DF2": 0.2, "optB88-vdW": -0.06, "spread": "0.48 eV (171%)"}, "vibrations": "estimated", "log10_prefactor_per_second_at_250_C": 12.3, "notes_on_the_results": {"doubts": ["By r²SCAN+rVV10 at 250 °C its H could return within a second, so its rate holds only if that H is carried off.", "Its saddle wasn't followed down to the reactants and the products.", "The search moved inhibitors by up to 1.6 Å across the face, and the energies include that. No barrier to those moves was calculated, so the layer may block more than this shows."]}}, "log10_rate_of_the_fastest_reaction_per_site_per_second": {"r²SCAN+rVV10": [-2.5, -2.4, -2.3], "rev-vdW-DF2": [-7.8, -6.7, -6.0], "optB88-vdW": [-4.9, -4.3, -3.9], "spread": [5.3, 4.3, 3.7]}}}, "comparison": {"about": "These are calculated steps on ideal slabs, and no forecast of whether or where a film grows, even where the methods agree. A rule that we built on such steps called 22 of 50 published cases of selective deposition rightly (44%), where always saying “no selectivity” gets 25. What follows comes from the same states as the rates above. The precursor's uptake is how often an empty site gains it for at least a second. Where the bound molecule stays that long, every collision is assumed to count, less any that a calculated saddle before that state turns back. Otherwise it's the collisions times the chance of its likeliest reaction that leaves its central atom there. It has a range where a product can fall back or carry that atom off, or where the whole molecule, if it ignored its neighbours, would fill most sites but leaves within a second, as the further step that uses that state up takes a second or no time. Where r²SCAN+rVV10 has a by-product leave within that second, its calculated exit is the further step, and gives no range. By our own criterion the inhibitor stays where a lone molecule takes the layer's form within 100 s at 100 Pa, and then can't return to the gas within a second. A form that loses an H to a metal, or an acidic one to a bare metallic nitride's N or a metal's adsorbed O (whose hop to the metal is assumed), stays instead unless it's over 0.2 eV uphill in free energy, with that H adsorbed or gone as H₂ at 0.1 Pa, and always where we lack the H's energy. The layer is then taken to be complete, unless heat removes one of its molecules, or takes one over the top of a scission on a metal (other than a β hydrogen's), within a second, which may only thin it, and the precursor then has no rate. Nor has it where a form that wouldn't last crosses such a top, or loses one of two fragments other than H, sooner than it returns to the gas. Otherwise, where no form stays the surface is taken to be clean, though a few molecules may still break there, and where only another form does, whose layer wasn't calculated, the precursor has no rate. A layer is full by our own cut-off on what a further molecule gains, and a missing molecule's site is as it was before the inhibitor came. Further bonds, cross-links and reactions of a molecule's leftover ligands are left out, and only a few sorts of loss were searched. A form that has given off a by-product is assumed not to return, though on a hydroxylated oxide it might, by taking a neighbouring OH's proton.", "the_inhibitor's_fate": {"Ru(0001)": {"r²SCAN+rVV10": ["thins or decomposes", "thins or decomposes", "thins or decomposes"], "rev-vdW-DF2": ["thins or decomposes", "thins or decomposes", "thins or decomposes"], "optB88-vdW": ["thins or decomposes", "thins or decomposes", "thins or decomposes"]}, "AlN": {"r²SCAN+rVV10": ["reacts too slowly to stay", "reacts too slowly to stay", "reacts too slowly to stay"], "rev-vdW-DF2": ["reacts too slowly to stay", "reacts too slowly to stay", "reacts too slowly to stay"], "optB88-vdW": ["reacts too slowly to stay", "reacts too slowly to stay", "reacts too slowly to stay"], "HSE06-D3(BJ)": ["reacts too slowly to stay", "reacts too slowly to stay", "reacts too slowly to stay"], "ωB97M-V": ["reacts too slowly to stay", "reacts too slowly to stay", "reacts too slowly to stay"]}}, "log10_of_the_precursor's_uptake_on_Ru(0001)_over_that_on_AlN": {"without the inhibitor": {"r²SCAN+rVV10": [36.6, 30.5, 26.3], "rev-vdW-DF2": [37.0, 30.8, 26.5], "optB88-vdW": [32.4, 27.1, 23.4], "spread": [4.6, 3.7, 3.1]}}, "at_250_C": {"the inhibitor": "By r²SCAN+rVV10, on Ru(0001) the inhibitor thins or decomposes, and on AlN it reacts too slowly to stay. On Ru(0001) the layer's form lasts only if the H that it loses is carried off. On Ru(0001) heat removes a better-held molecule of the layer in about 10^-6 s (C₂H₅O* → C₂H₄O + H*, +1.3 eV). What that leaves can differ from the calculated gap.", "without the inhibitor": "By r²SCAN+rVV10, on Ru(0001) the precursor binds by 3.2 eV and stays, and is assumed to be taken up at every collision, which is an upper limit, as any barrier on its way in is left out. On Ru(0001) its bound state already has a bond far longer than in the gas, and so is partly reacted. On AlN the precursor is taken up by reacting (N–H* + Ru(EtCp)₂ → N–Ru(EtCp)* + EtCpH), at under 10^-10 s⁻¹. On AlN that reaction may have an easier way than the one that is given, so the rate may be too low. Its calculated uptake is at least tenfold faster on Ru(0001) by all 3 methods."}}, "run_times": {"about": "Measured hours of all the calculations that this pair draws on, most of which other records share. A card is a GPU.", "programs": ["dft", "dft", "PET-MAD-S 1.6.0", "simple-dftd3 1.7"], "r²SCAN+rVV10": {"core_hours": 2061.71, "card_hours": 0.62}, "rev-vdW-DF2": {"core_hours": 261.7}, "optB88-vdW": {"core_hours": 253.66}, "HSE06-D3(BJ)": {"core_hours": 0.17, "card_hours": 0.06}, "ωB97M-V": {"core_hours": 0.31, "card_hours": 0.05}, "searches, and other runs": {"core_hours": 644.1, "card_hours": 0.26}}}